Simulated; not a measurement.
{"formula": "ZrCoSb", "space_group": "F-43m", "property": "the elastic constants, and the bulk, shear and Young's moduli, in a hybrid", "method": {"name": "small strains in a hybrid, starting from the crystal as relaxed in B3LYP", "program": "dft", "run_in": "B3LYP", "as_run": ["The DFT code strained the relaxed crystal in B3LYP. Its stresses are corrected for a coarse k-mesh by runs of r²SCAN."], "in_general": "The crystal is strained slightly along each independent direction, in the hybrid that relaxed it and its own magnetic order. Each cell's atoms are relaxed on a coarse k-mesh, and r²SCAN's change of stress on a fine one corrects for that, except in a magnetic or correlated insulator, or where a strain nearly closes r²SCAN's gap. The moduli are Hill's means at 0 K. The DFT code relaxes the crystal and each strained cell's atoms, and gives the stresses. Our own scripts combine them and fit the constants."}, "notes": ["The DFT code strained the relaxed crystal in B3LYP. Its stresses are corrected for a coarse k-mesh by runs of r²SCAN."], "structure": {"cell": {"a": 6.112}, "sites": [["Zr", "4a", 0, 0, 0], ["Co", "4c", 0.25, 0.25, 0.25], ["Sb", "4b", 0.5, 0.5, 0.5]], "relaxed_in": "B3LYP", "starting_structure": "a calculated one from the Open Quantum Materials Database"}, "values": {"bulk_modulus_in_GPa": 136, "shear_modulus_in_GPa": 79, "Young's_modulus_in_GPa": 199}, "notes_on_the_results": {"notes": ["Elastic constants in GPa (atoms relaxed under strains of about 1%): C₁₁ = 268, C₁₂ = 70.6, C₄₄ = 68.0.", "A polycrystal, by Hill's mean: bulk modulus 136 GPa, shear modulus 79.0 GPa, Young's modulus 199 GPa, Poisson's ratio 0.26.", "Held at the hybrid's lattice and not its own, and with its atoms relaxed, r²SCAN gives a bulk modulus of 132 GPa and a shear modulus of 80.9 GPa."]}, "run_times": {"this_calculation": ["r²SCAN relaxation in a fixed cell for the elastic constants, 3 runs (3 atoms, 7×7×7 k-mesh): from 5 s (1 step) to 11 s (3 steps) on 4 vCPUs (Intel Xeon), summing to 26 s.", "B3LYP relaxation in a fixed cell for the elastic constants, 2 runs (3 atoms, 5×5×5 k-mesh, 2 steps): 9 to 11 s each on 16 vCPUs.", "r²SCAN single point for the elastic constants, 4 runs (3 atoms): from 2 s (5×5×5 k-mesh) to 7 s (7×7×7 k-mesh) on 4 vCPUs, summing to 16 s.", "Together these used 8.1 vCPU-minutes."]}}